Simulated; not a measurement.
{"formula": "Na3As", "space_group": "P6_3/mmc", "property": "point defect", "of": {"defect": "interstitial H"}, "method": {"name": "HSE06 supercell at one k-point, with the atoms held where r²SCAN left them after a search in PBEsol, and corrected for its size", "program": "VASP 6.6.1, with our DFT code for the band gap and the permittivities, and pydefect 0.10.1 for the correction", "known_error": "Hydrogen's levels were 0.09 eV from measured ones on average in eight semiconductors."}, "notes": ["Charges from +1 to −1 were calculated, in a supercell of 48 atoms whose images lie 10.1 Å apart. There, at one mean-value k-point, away from Γ, VASP relaxed ten defect structures with PBEsol, and then, with r²SCAN, the best at each charge that the defect held. A relaxation stops, often at its first step in the second functional, once it is predicted to gain under 4 meV more in the first or 8 meV in the second, and that gain is counted. One that runs out of steps may have up to 50 meV left. The size correction (after Kumagai and Oba) uses a static permittivity of 12.2 to 13.4 by axis.", "Only its likeliest places were calculated, so a lower one may have been missed. Only the nearest neighbours are listed, so longer bonds may be left out.", "A shallow level's depth isn't the hybrid's own, since the model takes its mass and permittivity from the study in r²SCAN."], "structure": {"cell": {"a": 5.04, "c": 8.976}, "sites": [["Na", "2b", 0, 0, 0.25], ["Na", "4f", "1/3", "2/3", 0.5808], ["As", "2c", "1/3", "2/3", 0.25]], "relaxed_in": "r²SCAN", "starting_structure": "a calculated one from the Materials Project"}, "values": {"host_band_gap_eV": 0.74, "stable_charges": [1, 0], "transition_levels": [{"charges": "+1/0", "above_valence_band_eV": 0.74, "below_conduction_band_eV": 0.0, "kind": "shallow donor"}]}, "ground_state": {"method": "r²SCAN", "program": "our DFT code", "energy_above_hull_meV_per_atom": 0, "magnetic_order": "none"}, "notes_on_the_results": {"notes": ["VASP then ran HSE06 on three of the defect's structures and on the perfect cell, with the atoms held. Those are the states that were stable in r²SCAN or might become so, and the hybrid hasn't tested any other charge. The valence-band top is the perfect cell's highest level, moved by r²SCAN's step from its k-point to the true top, and the gap of 0.7 eV is HSE06's by our DFT code.", "As the Fermi level rises through the gap, the defect's charge goes from +1 to 0. (+1/0) is shallow: no deeper state of its electron was found, and a hydrogen-like model with a calculated band mass of 0.12 free-electron masses binds it by under 0.01 eV. No negative state was found to be stable in the gap (though the crossing (+1/−1) lies only 0.20 eV inside the conduction band).", "Counting from the valence-band top, the study from r²SCAN's energies, in the same gap, has (+1/0) shallow, under 0.01 eV from the conduction-band bottom by a hydrogen-like model.", "At a charge of +1, it has 1 As at 1.56 Å.", "The remaining notes are on the crystal's structure and ground state.", "At its size, the gap in r²SCAN is typically 20 to 40% too narrow, by our tests, and can be under half the real one."]}, "run_times": {"this_property": ["Our DFT code, r²SCAN single point (8 atoms, 75 k-points): 5 s on 4 vCPUs (Intel Xeon).", "Our DFT code, HSE06 single point with band energies (8 atoms, 81 k-points, bands at 1 k-point): 29 s on 16 vCPUs (Intel Xeon).", "Our DFT code, r²SCAN single point with band energies (8 atoms, 144 k-points, bands at 4 k-points): 8 s on 4 vCPUs (Intel Xeon).", "Our DFT code, r²SCAN DFPT Γ-point phonons, permittivity and Born charges with their ground state (8 atoms, 320 k-points, further k-points of its own for the field's response): 54 s on 16 vCPUs (Intel Xeon).", "pydefect, finite-size charge corrections, 15 runs: 2 to 4 s each on 4 vCPUs (AMD EPYC), summing to 34 s.", "Its runs, timed or not, include those on the perfect crystal, and the semilocal search for the defect's structures."]}}